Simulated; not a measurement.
{"formula": "CsReBr4", "space_group": "Pbca", "property": "orbital make-up of the electronic states", "method": {"name": "r²SCAN+rVV10, with Löwdin's projections of the states", "program": "our DFT code", "known_error": "In our tests on 61 crystals, our DFT code and VASP agreed within 0.05 eV on a centre and 1 point on a share nine times in ten, but another choice of orbitals often changes a share by 10 to 60% of itself, and typically moves a centre by 0.1 eV, or by 0.3 for an early metal's d and 0.7 for a metal's p."}, "notes": ["Our DFT code projects the states on free atoms' orbitals, made orthogonal by Löwdin's method, and our own script averages over energy, so counts and shares are approximate.", "A shell's centre is the mean energy of the middle 80% of its filled states, over all its element's atoms, and its marks are the means around their 10% and 90% points. Its count includes its share of the bonds, so a formally empty shell has one too.", "Energies are from the valence-band top, and states are counted down to −12 eV, or −17 for Cs 5p and Br 4p. A shell may have gaps between its marks, so its centre is a mean and needn't be a level. Weight in a distant band can pull a mark far out, and the centre too.", "The shares of the highest filled and the lowest empty state are means over any states that are degenerate with them. Those within 0.3 eV can differ, since a flatter band nearby can outweigh that state.", "The rest of the states lies in shells that aren't named, such as most elements' outer s, or in no orbital, as between the atoms. Most metals' empty p shells aren't projected on, so their neighbours' counts and shares take in part of that weight.", "The empty d shell of Cs isn't projected on, so the other atoms' shares take in part of that weight.", "These states are calculated without spin–orbit coupling, which would split Br 4p, Cs 5p and Re 5d.", "The remaining notes are on the crystal's structure and ground state.", "Without a U, the gap in r²SCAN+rVV10 of a compound with moments on an open d shell can be several times too narrow.", "The magnetic orders were compared without spin–orbit coupling, which is strong on Re, and can change which is lowest.", "r²SCAN+rVV10 can choose the wrong magnetic order, or give one to a crystal that really has none."], "structure": {"cell": {"a": 10.314, "b": 12.296, "c": 12.778}, "sites": [["Cs", "8c", 0.1753, 0.1998, 0.1398], ["Re", "8c", 0.0599, 0.0156, 0.4286], ["Br", "8c", 0.0304, 0.2139, 0.3964], ["Br", "8c", 0.0868, 0.0094, 0.7245], ["Br", "8c", 0.1482, 0.6647, 0.8803], ["Br", "8c", 0.2206, 0.5587, 0.4972]], "relaxed_in": "r²SCAN+rVV10", "starting_structure": "a measured one from the Crystallography Open Database"}, "values": {"filled_shells": {"Cs 5p": {"electrons_per_atom": 6.0, "centre_eV": -7.27, "lower_mark_eV": -7.3, "upper_mark_eV": -7.0}, "Re 5d": {"electrons_per_atom": 5.4, "centre_eV": -3.03, "lower_mark_eV": -4.2, "upper_mark_eV": -0.5}, "Br 4p": {"electrons_per_atom": 5.4, "centre_eV": -2.31, "lower_mark_eV": -4.3, "upper_mark_eV": -0.8}}, "shares_within_0.3_eV_of_the_valence_band_top_percent": {"Re 5d": 54, "Br 4p": 44, "the rest": 2}, "shares_within_0.3_eV_of_the_conduction_band_bottom_percent": {"Re 5d": 75, "Br 4p": 22, "the rest": 3}, "shares_of_the_highest_filled_state_percent": {"Re 5d": 53, "Br 4p": 46, "the rest": 1}, "shares_of_the_lowest_empty_state_percent": {"Re 5d": 76, "Br 4p": 20, "the rest": 4}}, "ground_state": {"method": "r²SCAN+rVV10", "program": "our DFT code", "energy_above_hull_meV_per_atom": 52, "magnetic_order": "antiferromagnetic"}, "notes_on_the_results": {"notes": ["The highest energy at which Cs 5p holds most of the states is −7.18 eV, and the next band begins 1.85 eV above that."]}, "run_times": {"this_property": ["Our DFT code, r²SCAN+rVV10 single point with density of states (48 atoms, 3×3×3 k-mesh, 150-point k-mesh for the density of states, spin-polarised): 18 min on 16 vCPUs (AMD EPYC)."]}}